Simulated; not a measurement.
{"material": "amorphous BaO on SiGe", "family": "amorphous insulators on silicon, germanium and other cubic channels", "design": {"channel": "SiGe", "host": "Ba", "guest": null, "share": 0.1, "nitrogen": 0}, "what": "band alignment of amorphous BaO and SiGe(001), as the mean of 8 stacks", "method": "A stack is periodic, with two abrupt interfaces on SiGe(001), and has no native oxide, interlayer or hydrogen. No fixed charge is added. The insulator has just enough extra anions to take the electrons of the faces' cut bonds. The channel is an unstrained, ordered cell of eight atoms, and not a random alloy. The insulator was melted and quenched between the faces by the learned potential PET-MAD, with every mass set to 25 u, under restraints that keep the channel whole, its back bonds free of anions, the anions apart and the film unpolarised. Then r²SCAN relaxed it for up to about eight steps at one k-point, with the channel's inner planes held, and lined up the two sides by the potentials at their atoms. The insulator's edges are medians over 4 cells of the glass alone, which PET-MAD quenched and r²SCAN relaxed. They are from PBE0 with 1/ε∞ of exact exchange, in one snapshot of PET-MAD's zero-point and 300 K vibrations. The channel's edges are HSE06's at r²SCAN's lattice, with the valence edge raised as spin–orbit coupling raises r²SCAN's. The code is our DFT code, but for the channel's lattice and spin–orbit shift and the glass's ε∞, which are VASP's. VASP is version 6.6.1, in our patched build r9 for the channel, and our patched build r10 for the permittivity. Stacks and cells of the glass are tested by their structures, with limits of our own, and those that fail are left out of the means. A stack fails if no chain of bonds leads through its insulator, if it holds a molecule of N₂, or if it partly crystallised. A cell of the glass fails for either of the last two reasons, and also counts as partly crystallised if neighbouring cations' bond-order vectors q₆ overlap by over 0.5 on average. One with a bond between two anions is also run in r²SCAN on 2×2×2 k-points, and fails unless it has a gap of at least 0.5 eV there. Any that fail several tests are counted under only one. The method's own check against measurements was made without these tests. PET-MAD gives forces in two ways, as the gradient of its energy and by a quicker direct prediction, which needn't agree with it. The glass alone was quenched with the gradient. The stacks, and the glasses in the method's own check against measurements, were quenched with the direct forces. On average, the middles of the stacks' films are 84% as dense as the glass. The optical permittivity is from r²SCAN in VASP.", "check_against_measurements": {"summary": "This method failed its check, against internal photoemission from one group on 12 channels and photoemission from seven groups on silicon. Between channels, a change in the insulator's conduction edge over the channel's valence edge was 0.68 eV off (root mean square), where 0.5 was allowed and predicting no change gives 0.70. A change of insulator was 0.69 eV off for electrons, against 0.64, and 0.87 for holes, against 0.92. Without silica, both were about twice as far off as predicting no change. Against internal photoemission, the conduction edges of insulators other than silica lay 0.5 eV too low on silicon, on average, and 0.5 eV too high on germanium. Barriers for holes were 0.7 eV too high on average, and Al₂O₃'s and HfO₂'s on silicon 0.9 to 2.3 eV too high. Nine of the alloy channels weren't compared, SiGe among them. The channel's gap, which the barrier for electrons subtracts, is unchecked, as are the density, the permittivity and the bonds.", "properties": {}}, "caveats": ["The potential feels no long-range field, and it sets where the ions near the interface end up, and so the interface's dipole. Melting eight pairs again in r²SCAN moved their mean barriers by up to 0.7 eV, and the standard errors leave that out.", "A stack has a gap if r²SCAN gives it over 0.3 eV at its one k-point. The others are averaged in, and the mean is unsound if they are the majority.", "By our own rule, a cell is partly crystallised if its cations' strongest Bragg peak is over half a perfect crystal's. Glassy ones have 0.15 to 0.4 of it, and some lie between.", "The hybrid's gaps of these glasses can miss those of real films by about 2 eV either way. Silica's is 9.9 eV against a measured 8.9 (Afanas'ev and Stesmans, 2000)."], "percent_of_stacks_with_a_gap": 75.0, "channel_gap_ev": 0.881, "values": {"electron_barrier_ev": 1.132, "hole_barrier_ev": 1.958, "insulator_gap_ev": 3.97, "density_g_cm3": 5.281, "optical_permittivity": 3.736}, "standard_errors_of_sampling": {"electron_barrier_ev": 0.233, "hole_barrier_ev": 0.172, "insulator_gap_ev": 0.14, "density_g_cm3": 0.078, "optical_permittivity": 0.028}, "standard_deviation_between_stacks_ev": 0.482, "with_the_glass_edges_from": {"r2scan": {"electron_barrier_ev": 0.612, "hole_barrier_ev": 0.924}, "hse06": {"electron_barrier_ev": 0.789, "hole_barrier_ev": 1.6}, "dielectric_dependent_pbe0_at_rest": {"electron_barrier_ev": 1.16, "hole_barrier_ev": 2.102}}, "tests_of_the_structures": {"stacks": {"calculated": 10, "passed": 8, "partly_crystallised": 2}, "cells_of_the_glass": {"calculated": 6, "passed": 4, "partly_crystallised": 2}}, "definitions": "The barrier for holes is the channel's valence edge less the insulator's, and that for electrons is the insulator's conduction edge less the channel's. By our own rule, the glass's valence edge passes over one filled level for every 20 anions, which in oxides usually puts it 0.2 to 0.7 eV under the highest, and with nitrogen can put it further. Its conduction edge passes over up to as many empty levels that are spread over fewer than ten atoms.", "run_times": ["r²SCAN and HSE06 on the channel's crystal in our DFT code (8 atoms): 40 s on 16 vCPUs (AMD EPYC).", "melt and quench of the insulator on the channel with PET-MAD, 10 runs (206 atoms): 515 to 1,121 s each on 16 vCPUs (AMD EPYC, Intel Xeon).", "r²SCAN relaxation of the stack in our DFT code, 10 runs (206 atoms): 243 to 669 s each on 16 vCPUs (AMD EPYC, Intel Xeon).", "melt, quench and vibrations of the glass with PET-MAD, on its energy's gradient, 6 runs (88 atoms): 2,094 to 2,319 s each on 4 vCPUs (AMD EPYC).", "r²SCAN relaxation of the glass in our DFT code, 6 runs (88 atoms): 248 to 737 s each on 16 vCPUs (AMD EPYC).", "levels of the glass in our DFT code, once with HSE06 and twice with dielectric-dependent PBE0, 6 runs (88 atoms): 301 to 802 s each on 16 vCPUs (AMD EPYC, Intel Xeon)."]}